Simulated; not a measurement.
{"material": "PtTe₂ on PtSeTe", "family": "stacked monolayers of transition-metal dichalcogenides", "design": {"first": "PtSeTe", "second": "PtTe2"}, "what": "The band offsets of one monolayer on another. The barrier for an electron is the second sheet's conduction edge less the first's, and for a hole the first's valence edge less the second's. Where a sheet's two faces are of different elements, the one named last faces the other sheet. A polar sheet's free structure may be given either way up. No sheet's stability was tested. Structures are Cartesian, in Å.", "method": "Each free sheet is relaxed in r²SCAN+rVV10 within its structure type, after a rough relaxation in PBEsol. Its band edges against the vacuum are HSE06's, with r²SCAN's shift by spin–orbit coupling. A slightly strained common cell, relaxed in r²SCAN+rVV10, adds the dipole that joining makes. It stands for a twisted or incommensurate stack, on which the spacing and binding depend. The sheets' mixing of states and screening of each other are left out, as are excitons, and an alloy is one ordered cell. All is in VASP, without spin polarisation.", "check_against_measurements": {"summary": "Five measured barriers for electrons, all between dichalcogenides of Mo, W or Pt, were missed by 0.07 eV on average, and the difference between two that share a sheet by 0.13 eV, against 0.29 for predicting no change. Three are differences of excitons' energies that neglect their binding, so are probably too small (Baranowski 2017, Catanzaro 2023, Zhao 2024), one is converted from a valence offset (Li 2021, with Goryca 2019's gaps), and the only one from tunnelling spectra was missed by 0.26 eV (Zhang 2025). No polar sheet, no sheet of Zr, Hf or Pd, and no gap or binding energy was checked.", "properties": {"barrier for electrons": {"bar": "missed, with only five measured junctions and four independent changes, where it asks for six of each (their error in a change was 0.13 eV, against 0.29 for predicting none)", "least_change_taken_as_resolved": "0.3 eV"}}, "failed": {"barrier for holes": "an error in a change of 1.12 eV, against a bar of 0.35 and 1.07 for predicting no change, mostly through three doubtful measurements among nine"}}, "caution": "Some of these results are doubtful; see the notes after them.", "first": {"name": "PtSeTe", "formula": "PtTeSe", "structure_type": "octahedra, like CdI₂", "edges_against_the_facing_vacuum_eV": {"r2SCAN": {"valence": -4.976, "conduction": -3.849}, "HSE06": {"valence": -5.115, "conduction": -3.682}, "HSE06_with_spin_orbit_shift": {"valence": -4.844, "conduction": -3.713}}, "edges_in_this_cell's_zone": ["Γ", "0.82 Å⁻¹ from Γ"], "gap_eV": 1.131, "least_direct_gap_eV": 1.656, "vacuum_rise_from_far_to_facing_side_eV": -0.883, "before_relaxing": {"symbols": ["Se", "Pt", "Te"], "cell": [[3.6608, 0.0, 0.0], [-1.8304, 3.170346, 0.0], [0.0, 0.0, 17.188142]], "positions": [[-0.0, 2.113564, 7.0], [0.0, 0.0, 8.444454], [1.8304, 1.056782, 10.188142]]}, "relaxed": {"symbols": ["Se", "Pt", "Te"], "cell": [[3.832608, 0.0, 0.0], [-1.916304, 3.319136, 0.0], [0.0, 0.0, 16.727501]], "positions": [[-0.0, 2.212757, 7.0], [-0.0, 0.0, 8.309944], [1.916304, 1.106379, 9.727501]]}}, "second": {"name": "PtTe2", "formula": "PtTe2", "structure_type": "octahedra, like CdI₂", "edges_against_the_facing_vacuum_eV": {"r2SCAN": {"valence": -4.886, "conduction": -4.085}, "HSE06": {"valence": -4.987, "conduction": -3.945}, "HSE06_with_spin_orbit_shift": {"valence": -4.587, "conduction": -3.94}}, "edges_in_this_cell's_zone": ["Γ", "0.79 Å⁻¹ from Γ"], "gap_eV": 0.646, "least_direct_gap_eV": 1.376, "vacuum_rise_from_far_to_facing_side_eV": 0.0, "before_relaxing": {"symbols": ["Te", "Pt", "Te"], "cell": [[3.9182, 0.0, 0.0], [-1.9591, 3.393261, 0.0], [0.0, 0.0, 17.092035]], "positions": [[0.0, 2.262174, 7.0], [0.0, 0.0, 8.546017], [1.9591, 1.131087, 10.092035]]}, "relaxed": {"symbols": ["Te", "Pt", "Te"], "cell": [[3.96068, 0.0, 0.0], [-1.98034, 3.43005, 0.0], [0.0, 0.0, 16.809308]], "positions": [[-0.0, 2.2867, 7.0], [-0.0, 0.0, 8.404654], [1.98034, 1.14335, 9.809308]]}}, "alignment": "type I, with both carriers lowest in PtTe₂", "barriers_from_first_into_second_eV": {"electron": -0.194, "hole": -0.292}, "stack": {"principal_strains": [[0.0168, 0.0168], [-0.016, -0.016]], "spacing_A": 3.775, "rigid_binding_meV_per_A2": 14.28, "rise_of_second_sheet_by_the_dipole_eV": 0.034, "before_relaxing": {"symbols": ["Se", "Pt", "Te", "Se", "Pt", "Te", "Se", "Pt", "Te", "Se", "Pt", "Te", "Se", "Pt", "Te", "Se", "Pt", "Te", "Se", "Pt", "Te", "Te", "Pt", "Te", "Te", "Pt", "Te", "Te", "Pt", "Te", "Te", "Pt", "Te", "Te", "Pt", "Te", "Te", "Pt", "Te", "Te", "Pt", "Te"], "cell": [[10.310943, 0.0, 0.0], [5.155472, 8.929539, 0.0], [0.0, 0.0, 23.118809]], "positions": [[10.310944, 5.953026, 7.0], [8.837952, 7.653891, 8.309944], [8.101456, 5.52781, 9.727501], [3.68248, 4.677378, 7.0], [12.520432, 6.378242, 8.309944], [11.783936, 4.252161, 9.727501], [7.36496, 3.401729, 7.0], [5.891968, 5.102594, 8.309944], [5.155472, 2.976513, 9.727501], [11.047439, 2.126081, 7.0], [9.574448, 3.826945, 8.309944], [8.837952, 1.700864, 9.727501], [4.418976, 0.850433, 7.0], [2.945984, 2.551297, 8.309944], [2.209488, 0.425216, 9.727501], [13.256928, 8.504323, 7.0], [6.628464, 1.275648, 8.309944], [11.04744, 8.079106, 9.727501], [6.628464, 7.228675, 7.0], [0.0, 0.0, 8.309944], [4.418976, 6.803458, 9.727501], [10.620944, 6.123026, 16.118809], [12.093936, 7.823891, 14.714155], [9.884448, 8.249107, 13.309501], [9.884448, 2.296081, 16.118809], [11.35744, 3.996945, 14.714155], [9.147952, 4.422161, 13.309501], [6.938464, 4.847378, 16.118809], [8.411456, 6.548242, 14.714155], [6.201968, 6.973458, 13.309501], [6.201968, 1.020432, 16.118809], [7.67496, 2.721297, 14.714155], [5.465472, 3.146513, 13.309501], [3.255984, 3.571729, 16.118809], [4.728976, 5.272594, 14.714155], [12.830432, 5.69781, 13.309501], [7.67496, 8.674323, 16.118809], [3.99248, 1.445648, 14.714155], [1.782992, 1.870865, 13.309501], [14.303424, 7.398674, 16.118809], [0.31, 0.17, 14.714155], [8.411456, 0.595216, 13.309501]]}, "relaxed": {"symbols": ["Se", "Pt", "Te", "Se", "Pt", "Te", "Se", "Pt", "Te", "Se", "Pt", "Te", "Se", "Pt", "Te", "Se", "Pt", "Te", "Se", "Pt", "Te", "Te", "Pt", "Te", "Te", "Pt", "Te", "Te", "Pt", "Te", "Te", "Pt", "Te", "Te", "Pt", "Te", "Te", "Pt", "Te", "Te", "Pt", "Te"], "cell": [[10.310943, 0.0, 0.0], [5.155472, 8.929539, 0.0], [0.0, 0.0, 23.321958]], "positions": [[10.311894, 5.95469, 7.0], [8.840374, 7.654763, 8.284746], [8.101876, 5.531596, 9.66686], [3.683589, 4.674667, 7.003179], [12.521071, 6.374734, 8.2829], [11.779295, 4.251101, 9.669752], [7.363733, 3.403213, 7.003746], [5.892584, 5.104171, 8.284467], [5.150595, 2.974336, 9.64828], [11.042918, 2.124691, 7.003966], [9.573333, 3.830048, 8.282016], [8.840269, 1.711082, 9.662123], [4.419381, 0.851486, 7.004205], [2.942207, 2.551363, 8.282575], [2.213102, 0.421263, 9.667055], [13.259219, 8.501879, 7.004765], [6.629293, 1.273802, 8.281897], [11.056112, 8.074521, 9.661905], [6.629466, 7.231265, 7.006026], [-0.000262, -0.000381, 8.289145], [4.413871, 6.801638, 9.669433], [10.619411, 6.122512, 16.321958], [12.092544, 7.822513, 14.8778], [9.878469, 8.247882, 13.440186], [9.887744, 2.294662, 16.318878], [11.358327, 3.997711, 14.878587], [9.154809, 4.418772, 13.43456], [6.937232, 4.847002, 16.317592], [8.410589, 6.545976, 14.875762], [6.206625, 6.972938, 13.431559], [6.201742, 1.019957, 16.317522], [7.677406, 2.720574, 14.879353], [5.469876, 3.149063, 13.453592], [3.257006, 3.573505, 16.318906], [4.728243, 5.276114, 14.87649], [12.827805, 5.698712, 13.432483], [7.673719, 8.672229, 16.316471], [3.991295, 1.44503, 14.878276], [1.781031, 1.879981, 13.435219], [14.303353, 7.401517, 16.316808], [0.311059, 0.170269, 14.872464], [8.406116, 0.587934, 13.439647]]}}, "notes_on_the_results": {"warnings": ["One barrier is too near zero for this method to settle the type of alignment."]}, "run_times": ["r²SCAN+rVV10 relaxation of a free sheet in VASP, on 8×8 k-points, 2 runs (3 atoms): 242 to 278 s each on 16 vCPUs (AMD EPYC).", "r²SCAN and HSE06 bands of a free sheet in VASP, on 12×12 k-points, 2 runs (3 atoms): 87 to 158 s each on 16 vCPUs (Intel Xeon).", "r²SCAN bands of a free sheet with spin–orbit coupling in VASP, on 24×24 k-points, 2 runs (3 atoms): 163 to 518 s each on 16 vCPUs (AMD EPYC, Intel Xeon).", "r²SCAN+rVV10 search for the stack's spacing in VASP, on 2×2 k-points (42 atoms): 1,261 s on 16 vCPUs (AMD EPYC).", "r²SCAN+rVV10 relaxation of the stack in VASP, on 2×2 k-points (42 atoms): 1,126 s on 16 vCPUs (Intel Xeon).", "r²SCAN+rVV10 energy and dipole of the stack in VASP, on 2×2 k-points (42 atoms): 302 s on 16 vCPUs (AMD EPYC).", "r²SCAN+rVV10 energy and dipole of the stack's lower sheet in VASP, on 2×2 k-points (21 atoms): 294 s on 16 vCPUs (AMD EPYC).", "r²SCAN+rVV10 energy and dipole of the stack's upper sheet in VASP, on 2×2 k-points (21 atoms): 217 s on 16 vCPUs (Intel Xeon)."]}